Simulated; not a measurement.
{"formula": "BaCa2MoO6", "space_group": "R-3", "property": "band gap under pressure", "method": {"name": "r²SCAN, from cells of slightly less and more volume with the shape and atoms relaxed, at 0 K", "program": "dft", "known_error": "In our tests of r²SCAN on nine mostly stiff crystals without moments, the gap's dE/d ln V was on average 1.0 eV from the measured one and its dE/dP 7 meV per GPa, though a soft crystal's error per GPa can be many times that."}, "notes": ["The remaining notes are on the crystal's structure and ground state.", "The gap in r²SCAN is typically 20 to 30% too narrow, by our tests."], "values": {"gap_slope_with_pressure_meV_per_GPa": 13.5, "gap_slope_with_log_volume_eV": -1.08, "least_direct_gap_slope_with_log_volume_eV": -1.22, "hydrostatic_bulk_modulus_GPa": 79.8}, "structure": {"cell": {"a": 5.609, "c": 18.246}, "sites": [["Ba", "3a", 0, 0, 0], ["Ca", "6c", 0, 0, 0.191], ["Mo", "3b", 0, 0, 0.5], ["O", "18f", 0.0267, 0.4045, 0.2254]], "relaxed_in": "r²SCAN", "starting_structure": "a calculated one from the Alexandria database"}, "ground_state": {"method": "r²SCAN", "program": "dft", "energy_above_hull_meV_per_atom": 118, "band_gap_eV": 2.99, "magnetic_order": "none"}, "notes_on_the_results": {"notes": ["With 2% less and more volume (steps of 0.02 in ln V), and the shape and atoms relaxed, the pressure changes by +1.67 and −1.52 GPa, which is a bulk modulus of 79.8 GPa. Each 1% of volume changes a by 0.22% and c by 0.55%.", "The r²SCAN gap changes by +22 meV when squeezed and by −22 meV when stretched, so dE/d ln V is −1.08 eV and dE/dP is 13.5 meV per GPa.", "The least direct gap changes by +25 meV when squeezed and by −24 meV when stretched, so its dE/d ln V is −1.22 eV and its dE/dP is 15.2 meV per GPa."]}, "run_times": {"this_property": ["r²SCAN relaxation in a fixed cell, 5 runs (10 atoms, 245 k-points): from 7 s (2 steps) to 13 s (4 steps) on 16 vCPUs (AMD EPYC), summing to 50 s.", "r²SCAN single point with band energies, 3 runs (10 atoms, 4×4×4 k-mesh): from 6 s (bands at 27 k-points) to 8 s (bands at 37 k-points) on 4 vCPUs (AMD EPYC), summing to 20 s.", "Together these used 15 vCPU-minutes."]}}